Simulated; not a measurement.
{"formula": "Cd3BeS4", "space_group": "I-42m", "property": "barrier to an ion's migration", "of": {"ion": "Be", "charge": 2, "mechanism": "interstitial", "path": "the easiest"}, "method": {"name": "HSE06 in a supercell, on paths from nudged elastic bands in the learned potential PET-MAD", "program": "The DFT code, with UPET 0.3.1 and ASE 3.30 for the paths", "known_error": "In our tests on 21 barriers of charged defects in insulators, nearly all of them vacancies, HSE06 missed the measured one by 0.16 eV on average and was too low in 17, where r²SCAN missed by 0.13 eV."}, "notes": ["The barrier is the least energy, above the lowest form of one isolated interstitial, at which the hops that were found join into an endless path. The energy to make the interstitial, its binding to other defects, and zero-point motion are left out.", "The potential's own figures, the hops' lengths and the size corrections come from structures that the learned potential PET-MAD relaxed and DFT didn't. The potential was trained on r²SCAN, and has no notion of charge.", "Each energy has its own size correction, for the strain between the defect and its periodic copies, which the potential finds in a cell of 320 atoms.", "HSE06 samples the supercell's whole zone with one special k-point.", "The search follows a limited number of forms and hops, and can miss a lower path.", "Fixed settings of the search for hops, unless a run says otherwise: BFGS relaxes the defect's forms to 0.015 eV/Å or for 150 steps, whichever comes first. Each hop is first relaxed halfway along, in up to 5 of the roomiest ways past the atoms in between. Only hops that may bear on a barrier, and a few more, get a band, by one of those ways. Another way gets one only if its middle lies below that band's top, so a lower way can be missed. A band starts with 5 to 9 images between its ends, and has springs of 1 eV/Å² and the improved tangent. FIRE moves it to 0.3 eV/Å or for 25 steps, and then, with its top image climbing and looser limits for the others, to 0.04 eV/Å or for 80 steps. A band that passes a resting place is split there. A top image that hasn't settled is then moved on its own, by BFGS. A hop is given up if its ends relax to other places, if over 0.12 eV/Å is left on its top image, or if an atom jumps over 2.2 Å between images. In a larger cell BFGS relaxes each form and saddle to 0.01 eV/Å or for 110 steps, with a saddle kept from moving along its unstable mode, or along its band if none is found. It counts as lost there if its fastest atom's distance to one of its 4 nearest neighbours changes by over 0.3 Å. Any band still running 120 minutes into the search is stopped, and so is any relaxation at 180 minutes.", "Fixed settings of the denser bands in PET-MAD: up to 12 hops that still have no saddle, and may decide the easiest path or the barrier that was asked for, get such bands from two starts, and keep the lower. Those have 7 to 35 images between their ends, whatever number the run has set, and springs of 5 eV/Å². FIRE moves them whole for up to 250 steps, and only then do their top images climb, by BFGS. They are given up 220 minutes into the search, and in this potential the search's other two limits on time are 180 minutes longer than usual.", "Fixed settings of DFT's correction of a hop: it takes up to 10 quasi-Newton steps, which start from the potential's force constants and move no atom over 0.2 Å. They end once the next is predicted to change the energy by under 0.02 eV, or 0.06 after the last that is allowed, and that change is added. A saddle whose first forces reach 0.15 eV/Å (rms) is also tested by a step off it, if any step is left. HSE06 takes its own such steps after the semilocal functional's, from that one's geometry and force constants wherever it has settled the cell.", "The remaining notes are on the crystal's structure and ground state.", "The gap in r²SCAN is typically 20 to 30% too narrow, by our tests."], "caution": "Some of these results are doubtful; see the notes after them.", "structure": {"cell": {"a": 5.634, "c": 11.119}, "sites": [["Cd", "2a", 0, 0, 0], ["Cd", "4d", 0, 0.5, 0.25], ["Be", "2b", 0, 0, 0.5], ["S", "8i", 0.2186, 0.2186, 0.3887]], "relaxed_in": "r²SCAN", "starting_structure": "a calculated one from the Alexandria database"}, "values": {"barrier_eV": 1.35, "path_crosses_the_crystal": "in the ab plane", "hops_calculated_in_DFT": [{"between": "form A and form A", "atoms_move_by_Å": [2.81, 2.81], "saddle_above_the_lowest_form_eV": 1.35}, {"between": "form A and form A", "atoms_move_by_Å": [2.82, 2.81], "saddle_above_the_lowest_form_eV": 1.37}, {"between": "form A and form B", "atoms_move_in_step": false, "atoms_move_by_Å": [2.81, 2.31], "saddle_above_the_lowest_form_eV": 1.43}, {"between": "form A and form B", "atoms_move_by_Å": [2.81, 2.31], "saddle_above_the_lowest_form_eV": 1.43}, {"between": "form A and form A", "length_Å": 3.98, "direction": "along ⟨110⟩", "saddle_above_the_lowest_form_eV": 1.52}, {"between": "form A and form B", "length_Å": 3.37, "saddle_above_the_lowest_form_eV": 1.55}], "neighbours_of_the_ion_that_moves_farthest": {"at_the_limiting_saddle": "3 S at 1.96 to 2.11 Å and 1 Be at 2.30 Å", "nearest_other_atom_there": "Cd at 3.32 Å", "nearest_S_there_had_they_not_moved": "1.78 to 2.17 Å"}, "size_correction_in_the_barrier_eV": 0.0, "by_the_learned_potential_alone": {"barrier_eV": 1.38, "energies_along_the_limiting_hop_without_size_correction_eV": [0.0, 0.27, 0.75, 1.37, 1.06, 1.38, 0.79, 0.23, 0.0], "limiting_hop_bows_by_Å": 0.9}}, "ground_state": {"method": "r²SCAN", "program": "dft", "energy_above_hull_meV_per_atom": 32, "magnetic_order": "none"}, "notes_on_the_results": {"notes": ["The supercell has 64 atoms and repeats every 11.3 Å, with the crystal's lattice held. The interstitial is made by adding Be²⁺, against a uniform background charge, so no polaron goes with it. The lattice is r²SCAN's, and HSE06's own could give another barrier. The potential has no notion of charge, so its own energies may be those of another charge.", "As the potential relaxes it, without DFT, the interstitial can rest in several forms. Form A is at (0.00, 0.50, 0.50), with 4 S at 2.17 Å, 4 Cd at 3.05 to 3.09 Å and 2 Be at 2.80 Å. Form B, which is 0.35 eV higher, is at (0.06, 0.06, 0.70), with 3 S at 2.01 to 2.05 Å, 3 Cd at 2.83 to 3.31 Å and 1 Be at 2.50 Å.", "In the potential, and before any correction for the cell's size, the limiting hop has a resting place on the way, 0.32 eV below the saddle.", "For comparison, r²SCAN by the DFT code puts the limiting saddle 1.28 eV above the same form of the interstitial, with the same correction for the cell's size, where HSE06 has 1.35.", "On the interstitial and the saddle as r²SCAN had relaxed them, HSE06 found forces of 0.04 and 0.03 eV/Å (rms), for which the change from relaxing, under 0.02 eV, was only estimated.", "Of 15 candidate hops, the potential has a finished band for 13. The search dropped 1 of the 15 beforehand, for lying over about 5 eV halfway or for sliding to another resting place. With no correction for the cell's size, it has the limiting hop's top at 1.38 eV. The lowest hops that this calculation left to the potential are one from form B to form B, of 0.97 Å along ⟨110⟩, with its top at 0.70 eV; one from form B to form B, in which 2 atoms move together, by 2.31 and 2.31 Å, at 1.50 eV; one from form A to form B, of 4.14 Å, at 1.66 eV. Those with no finished band include one from form B to form B, of 3.68 Å, whose roughly relaxed middle lies at 2.39 eV.", "HSE06's barrier was sought only for the easiest path. In the semilocal functional, the easiest path takes 1.28 eV, and joining hops into one network in all three directions takes 1.65 eV, by a calculation that rests partly on structures which only the potential relaxed.", "In the supercell the potential has 1.38 eV for the saddle that limits its own easiest path, and on the same structures, with no atom moved, a second potential, PET-OMat, has 1.20 eV."]}, "run_times": {"this_property": ["HSE06 single point, 9 runs: from 8 s (8 atoms, 32 k-points) to 2.4 min (65 atoms, 1 k-point, charged cell) on 16 vCPUs, summing to 10 min.", "r²SCAN single point (8 atoms, 32 k-points): 3 s on 4 vCPUs (AMD EPYC).", "The learned potential PET-MAD, relaxations and nudged elastic bands for an interstitial's hops, then single points of the smaller cell in PET-OMat (65 atoms, at least 13 paths, minima and saddles relaxed again with 321 atoms): 70 min on 16 vCPUs (Intel Xeon).", "The learned potential PET-MAD, finite-difference Hessian to precondition DFT's steps, 7 runs (65 atoms): 40 to 50 s each on 4 vCPUs, summing to 5.2 min.", "r²SCAN single point, 16 runs (65 atoms, 1 k-point, charged cell): 16 to 48 s each on 4 vCPUs, summing to 7.3 min.", "Together these used 22 vCPU-hours."]}}